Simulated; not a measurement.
{"formula": "Sr2SnO4", "space_group": "Cmce", "property": "point defect", "of": {"defect": "interstitial Sr"}, "method": {"name": "r²SCAN supercell at one k-point, searched from several starting structures in PBEsol, corrected for its size, and set against HSE06's band edges", "program": "VASP 6.6.1, with our DFT code for the band edges and the permittivity, and pydefect 0.10.1 for the correction", "known_error": "This sort of defect wasn't checked systematically, but donors' levels deeper than 0.1 eV were 0.4 eV from measured ones on average, and anion vacancies' 0.6 eV; formation energies were 0.5 eV off for Schottky and Frenkel pairs, nearly all in halides, and a like calculation of neutral oxygen vacancies was 0.8 eV off."}, "notes": ["Charges from +2 to 0 were calculated, in a supercell of 84 atoms whose images lie 11.6 Å apart. There, at one mean-value k-point, away from Γ, VASP relaxed six defect structures with PBEsol, and then, with r²SCAN, the best at each charge that the defect held. A relaxation stops, often at its first step in the second functional, once it is predicted to gain under 4 meV more in the first or 8 meV in the second, and that gain is counted. One that runs out of steps may have up to 50 meV left. The size correction (after Kumagai and Oba) uses a static permittivity of 11 to 28 by axis.", "Only its likeliest places were calculated, so a lower one may have been missed. Only the nearest neighbours are listed, so longer bonds may be left out. HSE06 often makes so wide a gap too narrow, by a few tenths of an eV or, in the widest, by over 2 eV, so levels may lie further from one edge or both than is given, and one just inside the true gap may be missed. The edges' error also passes into the formation energies of charged states, and of those with a shallow or localised carrier.", "The remaining notes are on the crystal's structure and ground state.", "The gap in r²SCAN is typically 20 to 30% too narrow, by our tests."], "caution": "Some of these results are doubtful; see the notes after them.", "structure": {"cell": {"a": 5.719, "b": 12.534, "c": 5.806}, "sites": [["Sr", "8f", 0, 0.1469, 0.4873], ["Sn", "4a", 0, 0, 0], ["O", "8e", 0.25, 0.4834, 0.25], ["O", "8f", 0, 0.1628, 0.0466]], "relaxed_in": "r²SCAN", "starting_structure": "a calculated one from the Materials Project"}, "values": {"host_band_gap_eV": 4.61, "stable_charges": [2, 1, 0], "further_charges_may_be_stable": true, "transition_levels": [{"charges": "+2/+1", "above_valence_band_eV": 4.53, "below_conduction_band_eV": 0.08, "kind": "shallow donor"}, {"charges": "+1/0", "above_valence_band_eV": 4.58, "below_conduction_band_eV": 0.02, "kind": "shallow donor"}], "formation_energy_with_fermi_level_at_valence_band_top_eV": {"+2": -2.61, "+1": 1.92, "0": 6.5}, "formation_energy_with_fermi_level_in_mid_gap_eV": 2.0, "growth_for_these_energies": {"favours_the_defect": "most", "chemical_potentials_from_elements_at_0_K_eV": {"Sr": -2.66}, "in_equilibrium_with": ["elemental Sn", "solid SrO from the Materials Project"]}, "opposite_growth": {"chemical_potentials_from_elements_at_0_K_eV": {"Sr": -4.98}, "in_equilibrium_with": ["O₂ gas at 1000 K and 1 bar", "solid SrSnO₃ from the Materials Project"], "adds_to_formation_energy_eV": 2.32}}, "ground_state": {"method": "r²SCAN", "program": "our DFT code", "energy_above_hull_meV_per_atom": 0, "magnetic_order": "none"}, "notes_on_the_results": {"notes": ["Aligned by the mean electrostatic potential, HSE06's valence-band top lies 0.77 eV below r²SCAN's, and its conduction-band bottom 0.15 eV above r²SCAN's, whose gap is 3.68 eV with the supercell's settings. These values leave out spin–orbit coupling, which hardly changes the ground state's gap. Unless it is said below, a deep level stays put while those edges move, so its depth changes by that edge's shift.", "The level (+2/+1) is shallow: no deeper state of its electron was found by a search that began in PBEsol, and a hydrogen-like model with a calculated band mass of 0.4 free-electron masses binds it by roughly 0.08 eV. The level (+1/0) is shallow: no deeper state of its electron was found by a search that began in PBEsol, and a hydrogen-like model with a calculated band mass of 0.4 free-electron masses binds it by roughly 0.02 eV.", "At a charge of +2, it has 6 O at 2.41 to 2.61 Å and 4 Sr at 2.93 Å, and one O atom has moved 0.8 Å towards it.", "From its element at 0 K, whatever else that would form, it costs 2.66 eV less.", "No run was made at a negative charge, since the search stops where PBEsol shows no level of the defect's own for more electrons, so such a state isn't ruled out.", "O₂ is taken as no richer than at 1000 K and 1 bar, and all else is at 0 K. With the Fermi level less than 1.30 eV above the valence-band top its energy is below zero, so it would form until it had pushed the Fermi level back.", "Another form of this crystal is 1 meV per atom lower, so this one may be unstable to a distortion that this supercell can't hold."]}, "run_times": {"this_property": ["Our DFT code, r²SCAN single point (14 atoms, 48 k-points): 7 s on 4 vCPUs (AMD EPYC).", "Our DFT code, HSE06 single point with band energies (14 atoms, 36 k-points, bands at 1 k-point): 25 s on 16 vCPUs (AMD EPYC).", "Our DFT code, r²SCAN single point with band energies (14 atoms, 90 k-points, bands at 4 k-points): 12 s on 4 vCPUs (AMD EPYC).", "Our DFT code, r²SCAN DFPT Γ-point phonons, permittivity and Born charges with their ground state (14 atoms, 48 k-points, further k-points of its own for the field's response): 28 s on 16 vCPUs (AMD EPYC).", "pydefect, finite-size charge corrections, 9 runs: 2 to 3 s each on 4 vCPUs (AMD EPYC), summing to 23 s.", "Its runs, timed or not, include those on the perfect crystal, and any on an element, but not those behind its hull of competing phases."]}}